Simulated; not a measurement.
{"material": "amorphous SiO₂/largely crystalline HfO₂ with an oxide layer of 75% Ti and 25% Mg", "family": "dipole layers between amorphous silica and largely crystalline hafnia", "design": {"dopant": "Mg", "codopant": "Ti", "share": 75}, "added_cations_1e14_per_cm2": {"Mg": 1.81, "Ti": 5.44}, "method": "Learned potentials made this structure. NEP89 quenched the two films, and PET-MAD relaxed them, and then, with every mass set to 25 u, melted the middle of the stack at 5000 K, held it at 3200 K for 4.5 ps, cooled it to 1400 K in 9 ps and then to 100 K, and relaxed it. r²SCAN at 500 eV (PAW, Γ point, dipole correction) then relaxed it for up to 12 steps, towards 0.12 eV/Å. Atoms tagged 0 stayed where the potentials put them, and those tagged 2 moved as one body. The undoped stacks' and crystalline oxides' values were calculated beforehand in the DFT code, with the same PAW files. A threshold shift is the vacuum step of a blank, which is the same stack with a layer of HfO₂, less this stack's.", "check_against_measurements": "This method missed its check: for six elements, differences between mean shifts were 0.32 V off, where 0.25 was allowed and predicting no change gives 0.44. That supports a large change's direction, and not its size. The other quantities are unchecked. Measured with Ti alone, in other stacks: about +0.25 V for 1 nm of its oxide (Maeng et al., Applied Physics Letters 96, 082905, 2010).", "limits": "There is no silicon channel, gate metal or fixed charge, and the layer was put at the interface by hand. The potentials have no explicit long-range electrostatics. PET-MAD's energies favour large dipoles more than r²SCAN's do, so it probably exaggerates differences between layers. The slab's free faces can set its gap. The melt's height is fixed by an assumed volume for each oxide, which the added thickness mostly repeats.", "note": "This is one small glass. Its step scatters from glass to glass by 0.6 to 1.2 V, depending on the layer, so only the mean of many is a prediction. A state's shares are as the DFT code divides it among the atoms, and another division would give other shares.", "zero_of_the_shifts": "The blank only adds HfO₂ to HfO₂, which should shift nothing, yet its vacuum step lies 0.26 ± 0.05 V from that of the stack with no layer, for an unknown cause. So the zero of these shifts is unsure by about that much, and those from the blank were mostly more negative than the measured ones. This layer's mean shift is negative from the blank and positive from the stack with no layer, so the calculation doesn't show which way it moves a threshold.", "threshold_shift_of_all_cells_V": {"mean": -0.209, "standard_error": 0.064, "cells": 125, "mean_from_the_stack_with_no_layer": 0.057}, "r2SCAN": {"vacuum_step_hafnia_less_silica_eV": -0.047, "slab_gap_eV": 3.108, "highest_filled_state_shares": {"O": 0.95, "Si": 0.0, "Hf": 0.05, "Ti": 0.0, "Mg": 0.0}, "lowest_empty_state_shares": {"O": 0.2, "Si": 0.0, "Hf": 0.03, "Ti": 0.77, "Mg": 0.0}, "threshold_shift_V": -1.478, "largest_force_left_eV_per_angstrom": 0.114, "dopants": {"Mg": {"effective_coordination_number": 4.11, "oxygen_bond_angstrom": 2.013, "share_of_its_oxygens_on_Si": 0.33, "share_of_its_oxygens_on_Hf": 0.67}, "Ti": {"effective_coordination_number": 4.21, "oxygen_bond_angstrom": 1.874, "share_of_its_oxygens_on_Si": 0.23, "share_of_its_oxygens_on_Hf": 0.77}}, "Si_O_Si_bridges": 42, "oxygens_on_one_Si": 12, "O_O_bonds": 0}, "structure_from_the_learned_potentials": {"cell_angstrom": [10.5, 10.5, 29.0], "elements": "O Si Si O O O Si O O O O Si O Si Si O Si Si O O O Si Si O O O O O O O O O Si O O O Si Si O O O Si O O O O Si O Si O Si O O O O Si O O Si Si O O Si Si O O Si O Si O O O Hf O O Hf O O Hf O O O Hf Hf Hf O O Hf O O Hf O O Hf O O O Hf O O O O O O Hf Hf O O O O O O O O O O O Hf Hf O O O O O O Hf Hf O O Hf O O Hf Hf Hf O O O O Hf O Hf Hf Hf O Ti O O O O O O O Ti O O Ti Ti O Mg O Ti Mg O O Ti", "tags": "1101111001111010111110111011011110010100000000110000011001111100100100001221221122211221221112221111111221112112122212211121221222112222211112211111111111111111111111", "positions_angstrom": [[5.032, 1.62, 10.454], [1.88, 8.597, 9.68], [0.545, 3.571, 9.056], [0.461, 2.73, 14.185], [10.316, 4.354, 10.27], [10.216, 0.868, 10.499], [7.086, 9.269, 11.696], [4.433, 6.752, 5.469], [5.133, 9.379, 5.965], [8.482, 9.542, 10.886], [4.794, 5.431, 9.755], [9.442, 5.499, 11.049], [0.324, 8.304, 13.375], [8.955, 9.348, 7.105], [3.886, 0.641, 14.527], [5.259, 4.156, 5.525], [0.963, 7.365, 12.245], [9.914, 9.174, 14.402], [2.358, 4.564, 13.918], [5.934, 9.682, 10.587], [8.197, 4.992, 12.018], [8.358, 6.497, 8.359], [1.989, 9.037, 15.573], [8.479, 2.464, 12.188], [4.41, 1.09, 13.035], [4.256, 7.725, 7.906], [8.88, 6.494, 9.888], [10.452, 6.124, 12.1], [6.817, 6.023, 8.283], [6.846, 10.086, 13.102], [7.576, 5.85, 15.129], [5.039, 5.756, 12.988], [5.955, 0.528, 9.664], [9.848, 2.943, 8.081], [9.446, 10.3, 8.319], [7.043, 7.718, 12.093], [4.066, 5.213, 5.903], [4.728, 2.265, 11.933], [5.896, 3.523, 7.935], [5.955, 1.586, 6.01], [10.474, 4.151, 5.792], [6.244, 3.152, 6.389], [1.408, 8.662, 8.142], [2.59, 8.597, 5.902], [10.284, 9.016, 6.18], [8.441, 7.936, 7.679], [7.433, 3.567, 11.661], [1.531, 2.395, 9.594], [6.064, 0.06, 6.623], [7.864, 3.404, 6.203], [1.165, 8.214, 6.609], [2.559, 4.74, 5.455], [1.379, 4.453, 7.958], [7.522, 1.044, 9.595], [2.616, 10.096, 14.482], [1.242, 4.994, 6.407], [0.971, 6.608, 6.438], [2.798, 7.063, 9.709], [1.328, 1.084, 10.604], [8.925, 0.201, 9.827], [10.392, 5.559, 15.39], [7.026, 3.975, 10.11], [9.262, 3.897, 6.867], [3.867, 6.323, 8.696], [2.151, 10.197, 10.067], [5.434, 0.229, 8.123], [4.122, 8.143, 6.308], [0.854, 8.162, 10.829], [6.134, 4.733, 8.996], [9.126, 5.378, 7.509], [7.634, 10.082, 6.466], [3.843, 5.244, 7.502], [3.506, 6.226, 14.254], [5.591, 7.709, 21.728], [5.59, 10.432, 21.535], [0.389, 2.408, 18.247], [9.09, 7.708, 21.727], [7.342, 5.223, 23.49], [8.98, 4.967, 19.343], [3.88, 1.076, 19.889], [9.093, 10.432, 21.535], [0.34, 2.782, 23.539], [9.09, 3.93, 23.116], [7.455, 2.527, 17.202], [9.122, 2.01, 14.027], [3.84, 5.223, 23.49], [9.089, 2.458, 21.727], [4.827, 8.442, 16.856], [3.84, 8.031, 23.542], [7.34, 2.781, 23.545], [9.019, 0.0, 19.397], [0.22, 1.105, 19.868], [9.334, 3.816, 17.645], [9.092, 9.179, 23.118], [0.341, 8.031, 23.541], [0.341, 10.474, 23.492], [2.49, 6.812, 12.48], [2.176, 5.031, 19.233], [8.397, 3.331, 15.429], [4.068, 4.122, 18.598], [7.398, 6.434, 19.842], [7.162, 9.169, 19.464], [5.135, 7.524, 14.926], [0.34, 5.224, 23.49], [2.091, 3.929, 23.116], [6.59, 6.745, 13.754], [2.816, 9.219, 16.957], [6.153, 1.149, 17.754], [7.34, 10.472, 23.492], [1.857, 1.118, 17.782], [1.842, 3.77, 17.465], [9.092, 5.183, 21.532], [3.769, 6.25, 19.916], [2.091, 10.432, 21.535], [5.591, 5.183, 21.534], [5.591, 2.458, 21.729], [7.474, 1.188, 19.975], [5.591, 3.93, 23.117], [7.34, 6.594, 22.016], [5.714, 6.894, 17.91], [7.694, 0.999, 15.382], [0.09, 6.451, 19.889], [2.091, 2.457, 21.727], [1.083, 8.91, 19.232], [3.841, 2.782, 23.542], [3.84, 1.343, 22.018], [5.55, 5.392, 19.33], [7.341, 8.031, 23.544], [2.09, 5.183, 21.533], [2.091, 9.179, 23.117], [7.111, 4.024, 18.823], [4.442, 9.326, 18.684], [0.34, 6.593, 22.015], [5.592, 9.179, 23.118], [0.339, 1.343, 22.017], [2.09, 7.709, 21.725], [3.84, 10.473, 23.493], [9.229, 8.774, 18.238], [5.63, 3.348, 16.481], [2.542, 10.278, 18.979], [9.797, 0.176, 13.862], [7.34, 1.343, 22.018], [3.84, 6.594, 22.016], [5.697, 0.25, 19.409], [2.326, 7.488, 15.212], [3.929, 3.534, 16.75], [8.932, 6.345, 17.777], [8.397, 8.636, 14.699], [3.644, 5.164, 16.009], [1.609, 6.416, 17.844], [3.535, 3.358, 11.927], [1.713, 1.531, 12.097], [9.129, 1.296, 17.828], [2.112, 2.802, 13.52], [5.038, 10.307, 15.354], [6.761, 8.94, 16.777], [8.932, 5.102, 16.091], [6.981, 9.973, 14.975], [6.048, 3.139, 12.368], [1.584, 5.302, 16.191], [3.291, 2.108, 15.067], [7.524, 7.861, 18.282], [3.732, 5.288, 11.565], [0.378, 9.167, 15.76], [0.41, 3.92, 19.634], [0.246, 7.563, 18.467]]}, "structure_after_r2SCAN": {"cell_angstrom": [10.5, 10.5, 29.0], "elements": "O Si Si O O O Si O O O O Si O Si Si O Si Si O O O Si Si O O O O O O O O O Si O O O Si Si O O O Si O O O O Si O Si O Si O O O O Si O O Si Si O O Si Si O O Si O Si O O O Hf O O Hf O O Hf O O O Hf Hf Hf O O Hf O O Hf O O Hf O O O Hf O O O O O O Hf Hf O O O O O O O O O O O Hf Hf O O O O O O Hf Hf O O Hf O O Hf Hf Hf O O O O Hf O Hf Hf Hf O Ti O O O O O O O Ti O O Ti Ti O Mg O Ti Mg O O Ti", "tags": "1101111001111010111110111011011110010100000000110000011001111100100100001221221122211221221112221111111221112112122212211121221222112222211112211111111111111111111111", "positions_angstrom": [[5.078, 1.66, 10.351], [1.877, 8.591, 9.668], [0.545, 3.571, 9.056], [0.586, 2.748, 14.211], [10.319, 4.341, 10.276], [10.25, 0.904, 10.458], [7.129, 9.261, 11.579], [4.433, 6.752, 5.469], [5.133, 9.379, 5.965], [8.537, 9.554, 10.818], [4.791, 5.424, 9.738], [9.449, 5.506, 11.036], [0.407, 8.326, 13.285], [8.955, 9.348, 7.105], [3.957, 0.671, 14.366], [5.259, 4.156, 5.525], [0.988, 7.352, 12.171], [10.002, 9.225, 14.28], [2.448, 4.615, 13.742], [5.968, 9.678, 10.495], [8.177, 5.03, 12.007], [8.358, 6.497, 8.359], [2.074, 9.114, 15.39], [8.585, 2.514, 12.053], [4.466, 1.044, 12.861], [4.256, 7.725, 7.906], [8.904, 6.495, 9.874], [10.468, 6.114, 12.083], [6.817, 6.023, 8.283], [6.896, 10.094, 12.952], [7.644, 5.934, 14.986], [5.1, 5.726, 12.775], [5.997, 0.546, 9.624], [9.848, 2.943, 8.081], [9.446, 10.3, 8.319], [7.107, 7.703, 11.902], [4.066, 5.213, 5.903], [4.783, 2.263, 11.837], [5.896, 3.523, 7.935], [5.955, 1.586, 6.01], [10.474, 4.151, 5.792], [6.244, 3.152, 6.389], [1.408, 8.662, 8.142], [2.59, 8.597, 5.902], [10.284, 9.016, 6.18], [8.441, 7.936, 7.679], [7.466, 3.575, 11.62], [1.557, 2.405, 9.562], [6.064, 0.06, 6.623], [7.864, 3.404, 6.203], [1.165, 8.214, 6.609], [2.559, 4.74, 5.455], [1.379, 4.453, 7.958], [7.554, 1.079, 9.565], [2.635, 10.207, 14.316], [1.242, 4.994, 6.407], [0.971, 6.608, 6.438], [2.78, 7.056, 9.674], [1.361, 1.091, 10.569], [8.955, 0.24, 9.804], [10.498, 5.655, 15.033], [7.06, 3.993, 10.082], [9.262, 3.897, 6.867], [3.867, 6.323, 8.696], [2.169, 10.185, 10.068], [5.434, 0.229, 8.123], [4.122, 8.143, 6.308], [0.808, 8.136, 10.756], [6.134, 4.733, 8.996], [9.126, 5.378, 7.509], [7.634, 10.082, 6.466], [3.843, 5.244, 7.502], [3.645, 6.319, 14.074], [5.78, 7.82, 21.333], [5.778, 10.544, 21.14], [0.578, 2.488, 17.886], [9.279, 7.82, 21.332], [7.531, 5.334, 23.094], [9.193, 5.056, 18.994], [4.068, 1.185, 19.508], [9.282, 10.543, 21.14], [0.528, 2.893, 23.144], [9.279, 4.041, 22.721], [7.588, 2.606, 16.946], [9.248, 2.034, 13.88], [4.028, 5.335, 23.095], [9.277, 2.57, 21.332], [4.905, 8.469, 16.609], [4.028, 8.143, 23.147], [7.529, 2.892, 23.15], [9.212, 0.074, 19.012], [0.422, 1.188, 19.485], [9.537, 3.91, 17.31], [9.28, 9.29, 22.723], [0.53, 8.142, 23.146], [0.53, 10.585, 23.097], [2.52, 6.82, 12.335], [2.326, 5.145, 18.88], [8.467, 3.412, 15.158], [4.22, 4.168, 18.317], [7.573, 6.521, 19.47], [7.348, 9.249, 19.144], [5.267, 7.573, 14.649], [0.528, 5.335, 23.095], [2.28, 4.04, 22.721], [6.674, 6.68, 13.519], [2.902, 9.26, 16.765], [6.262, 1.227, 17.377], [7.529, 10.583, 23.097], [2.066, 1.208, 17.439], [2.015, 3.853, 17.131], [9.281, 5.294, 21.137], [3.939, 6.352, 19.518], [2.28, 10.543, 21.14], [5.78, 5.294, 21.138], [5.78, 2.569, 21.334], [7.664, 1.285, 19.557], [5.78, 4.041, 22.722], [7.529, 6.705, 21.621], [5.866, 6.938, 17.578], [7.803, 1.058, 15.127], [0.29, 6.538, 19.5], [2.28, 2.569, 21.332], [1.146, 9.046, 18.899], [4.029, 2.893, 23.147], [4.029, 1.454, 21.623], [5.719, 5.452, 18.977], [7.53, 8.142, 23.148], [2.278, 5.294, 21.138], [2.28, 9.29, 22.722], [7.3, 4.107, 18.489], [4.584, 9.378, 18.414], [0.528, 6.704, 21.62], [5.78, 9.291, 22.723], [0.528, 1.454, 21.622], [2.279, 7.821, 21.33], [4.029, 10.584, 23.098], [9.349, 8.847, 17.861], [5.784, 3.465, 16.194], [2.67, 10.386, 18.699], [9.947, 0.213, 13.702], [7.528, 1.455, 21.623], [4.029, 6.705, 21.62], [5.864, 0.314, 19.039], [2.466, 7.6, 14.973], [4.085, 3.612, 16.486], [9.11, 6.432, 17.435], [8.492, 8.704, 14.55], [3.791, 5.278, 15.784], [1.746, 6.502, 17.464], [3.584, 3.328, 11.801], [1.738, 1.552, 12.055], [9.324, 1.369, 17.444], [2.184, 2.839, 13.435], [5.084, 10.312, 15.176], [6.83, 9.011, 16.535], [9.073, 5.176, 15.806], [7.064, 10.014, 14.806], [6.109, 3.091, 12.331], [1.682, 5.319, 15.844], [3.442, 2.175, 14.884], [7.675, 7.919, 17.972], [3.658, 5.238, 11.503], [0.47, 9.197, 15.638], [0.593, 3.994, 19.292], [0.401, 7.68, 18.075]]}, "run_times": ["melt and quench of 2 cells with the learned potential PET-MAD, 64 runs (166 atoms): 2,293 to 5,733 s each on 4 vCPUs (AMD EPYC, Intel Xeon).", "r²SCAN relaxation, 127 runs (166 atoms): 90 to 1,188 s each on 16 vCPUs (AMD EPYC, Intel Xeon).", "HSE06 single point, 4 runs (166 atoms): 429 to 590 s each on 16 vCPUs (AMD EPYC)."]}